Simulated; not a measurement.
{"material": "amorphous Zr₅₀Pt₃₀Cu₁₂B₈", "family": "amorphous metals", "design": {"base": "Zr", "second": "Pt", "second_percent": 30, "third": "B", "third_percent": 8, "fourth": "Cu", "fourth_percent": 12}, "nominal_atomic_percent": {"B": 8.0, "Cu": 12.0, "Pt": 30.0, "Zr": 50.0}, "method": "One cell of this glass, which learned potentials quenched from the melt and DFT then relaxed. One cell's values scatter about the glass's. So fast a quench leaves more disorder than a real glass has, and the composition may really crystallise or unmix. VASP then calculated the cells in r²SCAN at one k-point, without spin. A cell counts as relaxed if no force is over 0.15 eV/Å. For the moduli, our DFT code relaxed the atoms of this cell further, to a tolerance of 0.01 eV/Å, in r²SCAN at one k-point, at VASP's volume and with spin treated as in VASP. No atom moved by more than 0.03 Å. Our DFT code then relaxed the atoms again under each of six strains, at ±1%. A cell gives no moduli if an atom then moves by over 0.15 Å. One k-point is coarse for a metal, so a finer mesh could move the moduli either way. The moduli are Voigt's averages, an upper bound. Neighbours are counted within the mean of their solid-angle shells (but within 0.4 Å of the sum of their covalent radii for a pair of B or P with B, Si, P or Ge), and their means are over the atoms. The mean bond length averages each kind of bond's median. The formation energy is from the elements' crystals and molecules, whose runs had their own cutoff and k-meshes, with no correction.", "check_against_measurements": {"summary": "Against measurements on amorphous metals, this method's mean error, and its root-mean-square error in a change, were: density 3% high and 9% (31 cases); Young's modulus 9% low and 17% (58 cases, and 2 with no value). Over amorphous materials of all sorts, they were 1% high and 2% for 50 bond lengths, and 1% high and 13% for 53 coordination numbers. No formation energy or thermal conductivity was compared. Magnetisations were compared almost only for alloys rich in Fe, Co and Ni. The spins start parallel, so a dilute alloy can keep a moment here and really be no ferromagnet, as Co₄₅Y₅₅ did, with 0.12 T. Moduli for which DFT relaxed the atoms under strain, as here, weren't compared with measurements. In those that were, a learned potential proposed how the atoms shift, which relaxes them less fully, and so gives stiffer values. So this record's method is probably further below measured moduli, on average, than that comparison shows.", "properties": {"density": {"bar": "missed, with an error in a change of 9%, against a bar of 5.5% and 80% for predicting no change", "least_change_taken_as_resolved": "10%"}, "Young's modulus": {"bar": "unchecked", "least_change_taken_as_resolved": "22%"}}}, "atoms_in_the_cell": {"B": 8, "Cu": 12, "Pt": 30, "Zr": 50}, "density_g_per_cm3": 10.322, "youngs_modulus_gpa": 79.739, "mean_coordination": 11.66, "mean_bond_length_angstrom": 2.926, "formation_energy_ev_per_atom": -0.667, "bulk_modulus_gpa": 142.062, "shear_modulus_gpa": 28.348, "failures": [], "structure_from_the_learned_potential": {"cubic_cell_side_angstrom": 12.224, "positions_angstrom": {"B": [[5.278, 2.349, 2.952], [10.097, 2.567, 3.235], [6.375, 1.176, 3.7], [6.887, 9.697, 6.52], [0.805, 8.978, 9.048], [9.881, 7.734, 7.964], [6.685, 1.759, 2.075], [6.842, 0.676, 0.744]], "Cu": [[11.164, 7.638, 0.542], [2.343, 9.612, 6.51], [8.261, 7.851, 1.188], [2.759, 1.114, 0.403], [2.776, 7.312, 3.227], [4.369, 9.599, 10.016], [7.017, 1.656, 10.615], [0.059, 3.159, 3.798], [5.691, 4.322, 2.444], [8.057, 9.065, 3.537], [1.456, 7.313, 0.603], [5.883, 3.622, 6.282]], "Pt": [[11.003, 11.649, 7.369], [3.726, 5.613, 1.45], [7.437, 1.234, 5.781], [6.915, 11.494, 9.107], [12.175, 5.31, 11.689], [5.056, 6.758, 9.933], [3.025, 1.083, 7.472], [10.907, 11.969, 0.352], [11.3, 11.272, 4.4], [6.14, 8.595, 8.153], [4.194, 9.577, 2.767], [1.818, 8.857, 10.845], [10.464, 6.028, 7.055], [10.73, 3.874, 1.725], [1.166, 3.84, 9.592], [2.04, 11.835, 2.576], [0.939, 6.176, 7.989], [6.756, 5.63, 4.758], [2.186, 3.137, 5.237], [0.131, 7.704, 2.752], [1.024, 0.021, 11.008], [3.512, 11.307, 4.925], [10.198, 4.322, 4.813], [2.903, 6.687, 6.008], [9.99, 1.657, 10.578], [8.222, 3.901, 10.313], [7.955, 5.266, 1.87], [10.487, 8.565, 4.681], [9.548, 9.065, 11.363], [2.442, 3.63, 0.015]], "Zr": [[5.678, 4.146, 9.571], [3.103, 4.198, 7.573], [8.481, 11.636, 11.558], [10.246, 1.518, 5.393], [5.117, 2.688, 0.383], [6.824, 8.764, 10.975], [8.98, 10.769, 5.684], [4.017, 5.027, 4.319], [7.718, 3.212, 3.842], [8.222, 7.615, 6.054], [10.676, 4.241, 9.31], [2.976, 1.912, 10.043], [0.967, 5.171, 2.019], [3.049, 7.954, 8.366], [5.39, 11.944, 11.184], [8.468, 0.283, 2.75], [6.639, 10.172, 1.349], [11.847, 9.032, 7.054], [9.88, 6.491, 3.151], [0.352, 6.407, 5.148], [2.709, 2.493, 2.623], [10.134, 9.801, 2.09], [4.684, 8.521, 5.314], [2.605, 5.931, 10.782], [8.444, 4.146, 6.928], [8.565, 2.58, 0.605], [4.837, 10.942, 7.346], [1.399, 9.566, 4.098], [4.787, 0.115, 2.212], [2.0, 11.103, 8.714], [3.082, 10.849, 12.154], [6.055, 7.257, 2.754], [5.756, 1.658, 8.055], [12.194, 2.488, 11.912], [11.84, 0.835, 2.515], [4.037, 8.107, 0.501], [0.631, 9.995, 0.936], [8.91, 0.93, 8.303], [9.511, 5.692, 11.973], [6.175, 5.746, 12.164], [8.154, 6.498, 9.193], [5.647, 6.125, 7.174], [11.381, 7.398, 9.872], [8.778, 9.573, 8.589], [12.22, 3.795, 6.655], [12.202, 1.461, 8.606], [4.505, 1.611, 5.132], [11.366, 10.652, 9.951], [1.16, 0.446, 5.566], [6.277, 11.015, 4.513]]}}, "structure_relaxed_by_dft": {"cubic_cell_side_angstrom": 12.191, "positions_angstrom": {"B": [[5.147, 2.43, 3.063], [10.073, 2.738, 3.268], [6.265, 1.23, 3.779], [6.928, 9.59, 6.465], [0.903, 8.617, 8.896], [9.873, 7.715, 8.049], [6.557, 1.835, 2.128], [6.726, 0.672, 0.814]], "Cu": [[10.883, 7.793, 0.718], [2.383, 9.389, 6.368], [8.294, 7.905, 1.211], [2.512, 1.094, 0.518], [2.933, 7.189, 3.25], [4.297, 9.457, 10.051], [6.963, 1.65, 10.689], [12.107, 3.332, 3.794], [5.917, 4.075, 2.129], [8.005, 9.044, 3.635], [0.982, 7.358, 0.274], [5.97, 3.633, 6.197]], "Pt": [[11.098, 11.553, 7.296], [3.874, 5.426, 1.426], [7.418, 1.239, 5.818], [6.99, 11.601, 8.994], [12.106, 5.133, 11.541], [4.963, 6.774, 9.966], [3.155, 0.83, 7.476], [10.922, 11.949, 0.262], [11.328, 11.364, 4.294], [6.167, 8.492, 8.165], [4.022, 9.564, 2.676], [1.778, 9.006, 10.794], [10.473, 5.937, 7.246], [10.788, 3.792, 1.566], [1.228, 3.735, 9.419], [1.891, 11.974, 2.809], [0.95, 6.264, 8.116], [6.98, 5.73, 4.747], [2.08, 3.817, 4.985], [0.277, 7.6, 2.692], [1.102, 12.039, 10.891], [3.545, 11.255, 4.98], [10.038, 4.444, 4.904], [3.002, 6.462, 5.931], [9.868, 1.705, 10.644], [7.971, 3.839, 9.963], [8.029, 5.284, 1.939], [10.587, 8.676, 4.579], [9.461, 9.095, 11.299], [2.531, 3.653, 11.93]], "Zr": [[5.211, 4.127, 9.861], [3.16, 4.053, 7.483], [8.413, 11.639, 11.657], [10.261, 1.583, 5.408], [4.969, 2.506, 0.325], [6.727, 8.721, 11.048], [8.996, 10.821, 5.695], [4.374, 4.917, 4.184], [7.687, 3.205, 3.921], [8.391, 7.591, 6.1], [10.614, 4.163, 9.414], [3.004, 1.669, 9.995], [1.101, 5.176, 1.838], [3.182, 7.861, 8.185], [5.42, 11.79, 11.111], [8.388, 0.356, 2.766], [6.547, 10.151, 1.457], [11.771, 8.881, 6.998], [9.933, 6.58, 3.147], [0.376, 6.299, 5.071], [2.639, 2.558, 2.651], [9.988, 9.962, 2.092], [4.809, 8.39, 5.23], [2.383, 6.023, 10.561], [8.457, 4.067, 7.095], [8.35, 2.692, 0.624], [4.893, 10.805, 7.408], [1.432, 9.538, 4.039], [4.675, 0.152, 2.361], [1.923, 10.869, 8.519], [3.167, 10.824, 0.069], [6.069, 7.198, 2.637], [5.814, 1.791, 8.097], [0.07, 2.368, 11.762], [11.683, 1.014, 2.432], [3.789, 7.95, 0.502], [0.645, 10.092, 0.998], [9.053, 0.952, 8.323], [9.475, 5.708, 11.964], [6.289, 5.681, 12.076], [8.147, 6.518, 9.304], [5.717, 6.04, 7.211], [11.291, 7.373, 9.951], [8.735, 9.577, 8.609], [12.189, 3.791, 6.655], [0.102, 1.383, 8.563], [4.38, 1.714, 5.205], [11.388, 10.507, 9.898], [1.174, 0.635, 5.515], [6.257, 11.069, 4.632]]}}, "run_times": ["tight r²SCAN relaxation in our DFT code, 6 runs (100 atoms): 70 to 237 s each on 16 vCPUs (AMD EPYC, Intel Xeon).", "r²SCAN relaxations in our DFT code at a strain of each sign, 12 runs (100 atoms): 123 to 481 s each on 16 vCPUs (AMD EPYC, Intel Xeon)."]}